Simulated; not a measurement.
{"formula": "FrCuS3", "space_group": "C2/c", "property": "spin–orbit splittings at the band edges", "method": {"name": "r²SCAN with spin–orbit coupling", "program": "dft", "known_error": "In our tests on 11 semiconductors with no atom heavier than tellurium, r²SCAN's split-off energies were typically 5% under the measured ones (in Carrier and Wei, arXiv:cond-mat/0403409), while its gaps are usually too narrow, and its spin splittings have had only one test against measurement (Sakano et al., arXiv:1205.3005)."}, "notes": ["The bands, and so the gap, were made self-consistent with spin–orbit coupling, with no atom moved.", "The crystal has an inversion, which with time reversal keeps every level twofold, so no band's spins are split.", "Coordinates of k are in the reciprocal axes of the conventional cell.", "The remaining notes are on the crystal's structure and ground state.", "Nearly all the compounds of Fr from which the hull is built are copies of like elements' compounds, so a missing competing phase is likelier than usual.", "r²SCAN+rVV10 puts Cu's and Ag's filled d levels too high, so such a compound's gap is typically 0.6 to 1.1 eV too narrow, and can close."], "structure": {"cell": {"a": 6.073, "b": 13.514, "c": 6.64, "beta": 112.67}, "sites": [["Fr", "4e", 0, 0.0935, 0.25], ["Cu", "4e", 0, 0.7544, 0.25], ["S", "4e", 0, 0.4223, 0.25], ["S", "8f", 0.1526, 0.3378, 0.0721]], "relaxed_in": "r²SCAN+rVV10", "starting_structure": "a guess, made by putting other elements into another crystal's structure, with its cell estimated from like compounds, by learned potentials and a fit to DFT's volumes"}, "values": {"r²SCAN_gap_without_the_coupling_eV": 1.15, "r²SCAN_gap_with_the_coupling_eV": 1.15, "valence_top_at": "near k = (0.19, 0, 0.13)", "conduction_bottom_at": "zone-boundary point k = (0.5, 0.5, 0)", "valence_spin_splitting_meV": 0, "valence_spin_splitting_coefficient_α_eV_Å": 0, "conduction_spin_splitting_meV": 0, "conduction_spin_splitting_coefficient_α_eV_Å": 0}, "ground_state": {"method": "r²SCAN+rVV10", "program": "dft", "energy_above_hull_meV_per_atom": 43, "magnetic_order": "none"}, "notes_on_the_results": {"notes": ["Without the coupling, neither edge is a threefold level that lies clear of the other bands, so no split-off energy is given."]}, "run_times": {"this_property": ["r²SCAN single point, 2 runs (10 atoms): 35 s (40 k-points) and 1.8 min (192 k-points) on 4 vCPUs (Intel Xeon).", "r²SCAN single point with band energies (10 atoms, 40 k-points, bands at 98 k-points): 12 s on 16 vCPUs (Intel Xeon).", "r²SCAN single point with band energies, 2 runs (10 atoms, 40 k-points): 33 s (bands at 67 k-points) and 37 s (bands at 30 k-points) on 4 vCPUs (Intel Xeon).", "r²SCAN+SOC single point with band energies (10 atoms, 40 k-points, with a search for the band edges over many further k-points): 6.6 min on 16 vCPUs (Intel Xeon).", "Together these used 2.0 vCPU-hours."]}}